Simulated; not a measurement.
{"formula": "PtS2", "space_group": "P-3m1", "property": "the optical frequencies, with the atoms that move in each", "method": {"name": "lattice dynamics at Γ, starting from the crystal as relaxed in vdW-DF-cx", "program": "VASP 6.6.1", "run_in": "vdW-DF-cx", "as_run": ["VASP calculated the vibrations at Γ from displacements in vdW-DF-cx, for the relaxed crystal."], "in_general": "The harmonic frequencies at the zone centre of the primitive cell are calculated in the ground state's own method and magnetic order, for a metal or an insulator. They leave out the longitudinal shift, anharmonicity and the rest of the zone, so they can't show that a crystal is stable. Against 15 or more crystals' measurements, r²SCAN's and HSE06's highest frequency was typically 2 or 3% off, more if soft. Our DFT code gives the force constants, or VASP the forces on displaced atoms, from which our own scripts take them. The scripts impose the crystal's symmetry and the acoustic sum rule, and find the modes."}, "notes": ["VASP calculated the vibrations at Γ from displacements in vdW-DF-cx, for the relaxed crystal."], "values": {"lowest_optical_vibration_at_Γ_in_cm⁻¹": 295, "highest_vibration_at_Γ_without_the_longitudinal_shift_in_cm⁻¹": 330}, "structure": {"cell": {"a": 3.578, "c": 4.751}, "sites": [["Pt", "1a", 0, 0, 0], ["S", "2d", "1/3", "2/3", 0.2551]], "relaxed_in": "vdW-DF-cx", "starting_structure": "a measured one from the Crystallography Open Database"}, "notes_on_the_results": {"notes": ["Optical vibrations at Γ in cm⁻¹, each with the element that has the largest share of its kinetic energy: 295 (×2, 100% S), 303 (×2, 75% S), 319 (75% S), 330 (100% S). In a polar crystal these are the transverse frequencies.", "Each element's frequency in cm⁻¹, if one of its atoms moved in every primitive cell, all in step, with the other atoms held, as a root mean square over sites and directions: Pt 153 and S 288. That leaves out the forces between an atom and its own copies, the nearest 3.6 Å away, so an atom that moved alone could be far faster. The root mean square of all the frequencies at Γ, with the three acoustic ones as zero, is 251 cm⁻¹."]}, "run_times": {"this_calculation": ["VASP, vdW-DF-cx forces in one displaced cell for Γ phonons, 3 runs (3 atoms, 3,888 k-points): 2.4 to 2.5 min each on 16 vCPUs, summing to 7.3 min."]}}